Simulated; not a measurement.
{"formula": "V4Ni5", "space_group": "I4/mmm", "property": "a calculation that gave no result", "of": {"calculation": "magnetocrystalline anisotropy", "settings": {"functional": "r2SCAN", "self-consistent": false}}, "method": {"name": "magnetocrystalline anisotropy, for the crystal as relaxed in r²SCAN", "program": "dft"}, "notes": ["The remaining notes are on the crystal's structure and ground state.", "r²SCAN can give a metal moments that are too large, or that the real one lacks, and can choose the wrong order."], "structure": {"cell": {"a": 7.854, "c": 3.386}, "sites": [["V", "8i", 0.3254, 0, 0], ["Ni", "2a", 0, 0, 0], ["Ni", "8h", 0.3365, 0.3365, 0]], "relaxed_in": "r²SCAN", "starting_structure": "a calculated one from the Alexandria database"}, "ground_state": {"method": "r²SCAN", "program": "dft", "energy_above_hull_meV_per_atom": 85, "magnetic_order": "antiferromagnetic"}, "notes_on_the_results": {"notes": ["The anisotropy is not settled, since the spins' response to spin–orbit coupling comes out unstable. An unstable response may be the method's fault, or the calculated collinear order may be no minimum."]}, "run_times": {"this_calculation": ["r²SCAN single point with force-theorem magnetic anisotropy, stopped by an error, 3 runs (9 atoms, 375 k-points, spin-polarised): 85 s to 2.2 min each on 16 vCPUs (Intel Xeon), summing to 5.5 min."]}}